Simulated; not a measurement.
{"formula": "RbClO3", "space_group": "R3m", "property": "the optical frequencies, with the atoms that move in each", "method": {"name": "lattice dynamics at Γ, starting from the crystal as relaxed in optB86b-vdW", "program": "VASP 6.6.1", "run_in": "optB86b-vdW", "as_run": ["VASP calculated the vibrations at Γ from displacements in optB86b-vdW, for the relaxed crystal."], "in_general": "The harmonic frequencies at the zone centre of the primitive cell are calculated in the ground state's own method and magnetic order, for a metal or an insulator. They leave out the longitudinal shift, anharmonicity and the rest of the zone, so they can't show that a crystal is stable. Against 15 or more crystals' measurements, r²SCAN's and HSE06's highest frequency was typically 2 or 3% off, more if soft. Our DFT code gives the force constants, or VASP the forces on displaced atoms, from which our own scripts take them. The scripts impose the crystal's symmetry and the acoustic sum rule, and find the modes."}, "notes": ["VASP calculated the vibrations at Γ from displacements in optB86b-vdW, for the relaxed crystal."], "structure": {"cell": {"a": 6.047, "c": 8.079}, "sites": [["Rb", "3a", 0, 0, 0], ["Cl", "3a", 0, 0, 0.4639], ["O", "9b", 0.1336, 0.8664, 0.3921]], "relaxed_in": "optB86b-vdW", "starting_structure": "a measured one from the Crystallography Open Database"}, "values": {"lowest_optical_vibration_at_Γ_in_cm⁻¹": 85, "highest_vibration_at_Γ_without_the_longitudinal_shift_in_cm⁻¹": 879}, "notes_on_the_results": {"notes": ["Optical vibrations at Γ in cm⁻¹, each with the element that has the largest share of its kinetic energy: 85 (49% Rb), 109 (×2, 49% Rb), 137 (100% O), 153 (×2, 95% O), 453 (×2, 87% O), 574 (71% O), 876 (×2, 61% O), 879 (72% O). In a polar crystal these are the transverse frequencies.", "Each element's frequency in cm⁻¹, if one of its atoms moved in every primitive cell, all in step, with the other atoms held, as a root mean square over sites and directions: Rb 72, Cl 569 and O 490. The root mean square of all the frequencies at Γ, with the three acoustic ones as zero, is 458 cm⁻¹."]}, "run_times": {"this_calculation": ["VASP, optB86b-vdW forces in one displaced cell for Γ phonons, 8 runs (5 atoms, 108 k-points): 32 to 56 s each on 16 vCPUs, summing to 5.2 min."]}}